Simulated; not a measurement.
{"formula": "BaCoRuO6", "space_group": "P312", "property": "altermagnetism and spin splitting", "method": {"name": "r²SCAN+U (U = 2.3 eV on Co)", "program": "dft", "known_error": "Its classing of a given order agreed with a second analysis for all 137 antiferromagnets in our tests, so it is as sure as the calculated order and structure."}, "notes": ["The remaining notes are on the crystal's structure and ground state.", "r²SCAN+U can choose the wrong magnetic order, or give one to a crystal that really has none."], "caution": "The crystal's structure or ground state is in some doubt; see the notes after the results.", "structure": {"cell": {"a": 5.057, "c": 5.642}, "sites": [["Ba", "1a", 0, 0, 0], ["Co", "1d", "1/3", "2/3", 0.5], ["Ru", "1f", "2/3", "1/3", 0.5], ["O", "6l", 0.0024, 0.3978, 0.6873]], "relaxed_in": "r²SCAN+U (U = 2.3 eV on Co)", "starting_structure": "a calculated one from the Alexandria database"}, "values": {"is_altermagnet": false, "largest_spin_moment_within_a_sphere_μB": 0.58}, "ground_state": {"method": "r²SCAN+U", "program": "dft", "energy_above_hull_meV_per_atom": 45, "magnetic_order": "antiferromagnetic"}, "notes_on_the_results": {"notes": ["In the calculated order, spins are parallel out to 5.06 Å, and opposed in all of the Ru–Ru pairs at 5.64 Å and in all at 7.58 Å. The real crystal's pattern can be another.", "It isn't an altermagnet, since a translation takes one spin's atoms to the other's, which makes the two spins' bands the same at every k-point. None of the orders that were searched is one.", "The remaining notes are on the crystal's structure and ground state.", "The crystal has moments on Ru, which has no U, and in our tests on such compounds the gap in r²SCAN+U was typically a third of HSE06's.", "The ground state leaves out spin–orbit coupling, which is strong on Ru, and can change or remove the moments, and with them the order and any gap."]}}